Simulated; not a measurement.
{"formula": "VGa", "space_group": "P2_1/m", "property": "altermagnetism and spin splitting", "method": {"name": "r²SCAN", "program": "dft", "known_error": "Its classing of a given order agreed with a second analysis for all 137 antiferromagnets in our tests, so it is as sure as the calculated order and structure."}, "notes": ["The remaining notes are on the crystal's structure and ground state.", "r²SCAN can give a metal moments that are too large, or that the real one lacks, and can choose the wrong order.", "r²SCAN's large moments on V made several metals' volumes over 5% too large in our tests."], "structure": {"cell": {"a": 2.731, "b": 4.441, "c": 4.759, "beta": 93.86}, "sites": [["V", "2e", 0.0808, 0.25, 0.3492], ["Ga", "2e", 0.5067, 0.25, 0.8374]], "relaxed_in": "r²SCAN", "starting_structure": "a calculated one from the Alexandria database"}, "values": {"is_altermagnet": false, "largest_spin_moment_within_a_sphere_μB": 1.69}, "ground_state": {"method": "r²SCAN", "program": "dft", "energy_above_hull_meV_per_atom": 0, "magnetic_order": "antiferromagnetic"}, "notes_on_the_results": {"notes": ["In the calculated order, spins are opposed in all of the V–V pairs at 2.70 Å and in all at 2.73 Å. The real crystal's pattern can be another.", "It isn't an altermagnet, since a translation takes one spin's atoms to the other's, which makes the two spins' bands the same at every k-point. None of the orders that were searched is one."]}}